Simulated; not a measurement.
{"formula": "HfAu", "space_group": "P4/nmm", "property": "relaxed structure and ground state", "method": {"name": "r²SCAN+D4", "program": "dft", "in_general": "The crystal is relaxed with density functional theory in a plane-wave PAW code, using r²SCAN+D4, with spin. That is r²SCAN, a meta-GGA functional, with the D4 correction for dispersion forces. DFT starts from a learned potential's guess (PET-MAD or PET-OMat) where that lies near the starting structure, and from the starting structure too where the guess goes far. A few collinear magnetic orders are tried wherever a moment survives, and the relaxation keeps the starting symmetry unless such an order lowers it. All this is at 0 K, for perfectly ordered crystals, without zero-point energy, spin–orbit coupling or a Hubbard U. D4 adds an attraction between pairs of atoms, whose strength goes by their elements, their numbers of neighbours and their estimated charges, and a term for triples. For many elements the pairs' strength can change abruptly with the number of neighbours, which put steps of up to 40 meV per atom in the energies of their measured crystals as we scaled the cells. Such steps turned up with Be, Na, Mg, K, Ca, Cr, Mn, Fe, Co, Ni, Rb, Sr, Tc, Ru, Pd, In, Sn, Cs, Ba, Eu, Re, Os, Tl and Pb, though seldom with some of them. Smaller ones, of up to about 7 meV per atom, also turned up with some of the other elements, most often Mo and W."}, "structure": {"origin_choice": 2, "cell": {"a": 3.483, "c": 6.315}, "sites": [["Hf", "2c", 0.25, 0.25, 0.1483], ["Au", "2c", 0.25, 0.25, 0.6278]], "relaxed_in": "r²SCAN+D4", "starting_structure": "a calculated one from the Materials Project", "before_relaxation": {"space_group": "P4/nmm", "origin_choice": 2, "cell": {"a": 3.484, "c": 6.321}, "sites": [["Hf", "2c", 0.25, 0.25, 0.1484], ["Au", "2c", 0.25, 0.25, 0.6286]]}}, "values": {"volume_Å3_per_atom": 19.16, "density_g_per_cm3": 16.27, "formation_energy_eV_per_atom": -0.574, "band_gap_eV": 0.0, "magnetic_order": "none"}, "notes_on_the_results": {"notes": ["Relaxed HfAu: space group P4/nmm, 4 atoms in the primitive cell, 19.16 Å³ per atom, 16.27 g/cm³", "Neighbours: Hf has 6 Au (4 at 2.84, 1 at 3.03 and 1 at 3.29 Å) and 8 Hf (4 at 3.09 and 4 at 3.48 Å). Au has 6 Hf (4 at 2.84, 1 at 3.03 and 1 at 3.29 Å) and 4 Au at 2.94 Å.", "Formation energy: −0.574 eV per atom, from hcp Hf (space group P6_3/mmc) and fcc Au (space group Fm-3m).", "Magnetism: no moments. No lower state came from starting with parallel spins.", "Band gap (r²SCAN+D4): none, so it is a metal. The density of states at the Fermi level, averaged over about 0.1 eV, is 0.46 per eV per atom."]}, "run_times": {"this_calculation": ["r²SCAN+D4 single point, 4 runs (4 atoms): from 5 s (128 k-points, spin-polarised) to 12 s (392 k-points, spin-polarised, light settings) on 4 vCPUs (AMD EPYC), summing to 28 s.", "r²SCAN+D4 relaxation (4 atoms, 486 k-points, 5 steps): 8 s on 4 vCPUs (AMD EPYC).", "r²SCAN+D4 relaxation (4 atoms, 2,744 k-points, 5 steps): 14 s on 16 vCPUs (Intel Xeon).", "r²SCAN+D4 single point with band energies (4 atoms, 576 k-points, bands at 270 k-points): 19 s on 4 vCPUs (AMD EPYC).", "Together these used 7.4 vCPU-minutes."]}}